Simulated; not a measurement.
{"formula": "La2YMg9", "space_group": "R-3m", "property": "electric field gradients and quadrupole couplings", "method": {"name": "r²SCAN", "program": "dft", "known_error": "In our tests on 74 crystals, 83 quadrupole couplings of various elements lay typically 10% from the measured ones, and within 25% four times in five, though small ones can be far off."}, "notes": ["The gradients are for atoms at rest. Vzz is the tensor's principal value of largest size. A coupling is the size of eQVzz/h, for the isotope's tabulated quadrupole moment Q (Stone, IAEA, INDC(NDS)-0833, 2021). A site's number counts its element's sites in the structure's order."], "caution": "Some of these results are doubtful; see the notes after them.", "values": {"sites": {"La": {"Vzz_1e21_V_per_m2": -6.38, "asymmetry": 0.0, "Vzz_axis": "along c", "isotope": "139La", "quadrupole_coupling_size_MHz": 31.8, "highest_NQR_line_MHz": 6.81}, "Y": {"Vzz_1e21_V_per_m2": null}, "Mg1": {"Vzz_1e21_V_per_m2": 0.72, "asymmetry": 0.0, "isotope": "25Mg", "quadrupole_coupling_size_MHz": 3.45, "highest_NQR_line_MHz": 1.04}, "Mg2": {"Vzz_1e21_V_per_m2": -0.48, "asymmetry": 0.0, "isotope": "25Mg", "quadrupole_coupling_size_MHz": 2.32, "highest_NQR_line_MHz": 0.697}, "Mg3": {"Vzz_1e21_V_per_m2": -0.25, "asymmetry": 0.39, "isotope": "25Mg", "quadrupole_coupling_size_MHz": 1.2, "highest_NQR_line_MHz": 0.35}}}, "structure": {"cell": {"a": 6.099, "c": 29.841}, "sites": [["La", "6c", 0, 0, 0.1439], ["Y", "3a", 0, 0, 0], ["Mg", "3b", 0, 0, 0.5], ["Mg", "6c", 0, 0, 0.334], ["Mg", "18h", 0.1654, 0.8346, 0.2515]], "relaxed_in": "r²SCAN", "starting_structure": "a calculated one from the Alexandria database"}, "ground_state": {"method": "r²SCAN", "program": "dft", "energy_above_hull_meV_per_atom": 59, "magnetic_order": "none"}, "notes_on_the_results": {"notes": ["In 10²¹ V/m², Vzz comes out as +0.31 (asymmetry 0.00) at Y. That isn't given as a value, since it changes much with the k-points.", "At Mg1, Mg2 and Mg3, a coarser mesh of k-points may change the gradient by up to a quarter, or by 0.04 × 10²¹ V/m² where it is small."]}, "run_times": {"this_property": ["r²SCAN single point with electric field gradients (12 atoms, 784 k-points): 13 s on 16 vCPUs (AMD EPYC).", "r²SCAN single point with electric field gradients (12 atoms, 256 k-points): 18 s on 4 vCPUs (Intel Xeon).", "Together these used 4.7 vCPU-minutes."]}}